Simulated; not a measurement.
{"formula": "Y3In", "space_group": "Pm-3m", "property": "relaxed structure and formation energy", "method": {"name": "r²SCAN", "program": "dft", "known_error": "On alloys and other crystals with few anions or none in our tests, it missed measured formation enthalpies by 0.05 eV per atom and volumes by 1.5% on average. Its competing phases and elements may have used any of our builds. Put on one zero, their energies agreed within 0.13 meV per atom in nine of ten, but about one magnetic run in fifty ended in another state."}, "notes": ["A learned potential took the relaxation's first steps, and DFT finished it. No distortion of lower symmetry was looked for, except any that an order of spins or orbitals brings, so the crystal may be unstable against one.", "The hull is built from a list of measured and predicted phases of these elements, in the same method. Most of those were relaxed by a learned potential and then loosely by DFT, which in a few left the potential's cell as it was.", "In our tests the cohesive energies of 22 transition metals missed by 0.4 eV per atom on average, and a compound carries its elements' errors in proportion.", "The states at the Fermi level are averaged over about 0.1 eV.", "The formation energy is relative to hcp Y (ferromagnetic in r²SCAN, unlike the real metal; the moments lower that metal by about 40 meV per Y atom) and tetragonal In.", "r²SCAN can give a metal moments that are too large, or that the real one lacks, and can choose the wrong order."], "values": {"formation_energy_eV_per_atom": -0.341, "energy_above_hull_meV_per_atom": 30, "cohesive_energy_eV_per_atom": 4.03, "band_gap_eV": 0.0, "states_at_fermi_level_per_eV_per_atom": 0.69, "unenhanced_sommerfeld_coefficient_mJ_per_K2_per_mol_of_atoms": 1.63, "density_g_per_cm3": 5.46, "volume_Å3_per_atom": 28.99, "magnetic_order": "ferromagnetic", "kind_of_order_is_decided_in_this_method": true, "net_moment_μB_per_formula_unit": 1.77, "dimensions_of_bonding": 3, "is_polar": false, "nearest_neighbours_Å": {"Y–In": 3.45, "Y–Y": 3.45}, "neighbours": {"Y": "8 Y at 3.45 Å and 4 In at 3.45 Å [cuboctahedron]", "In": "12 Y at 3.45 Å [cuboctahedron]"}, "lowest_mixture_of_other_formulas": [{"formula": "Y2In", "space_group": "P6_3/mmc", "share_of_atoms": 0.75, "formation_energy_eV_per_atom": -0.495, "structure_is_from": "the Materials Project"}, {"formula": "Y", "share_of_atoms": 0.25}], "energy_above_that_mixture_meV_per_atom": 30}, "structure": {"cell": {"a": 4.876}, "sites": [["Y", "3c", 0, 0.5, 0.5], ["In", "1a", 0, 0, 0]], "relaxed_in": "r²SCAN", "before_relaxation": {"source": "a calculated one from the Alexandria database", "space_group": "Pm-3m", "cell": {"a": 4.864}, "sites": [["Y", "3c", 0, 0.5, 0.5], ["In", "1a", 0, 0, 0]]}}, "notes_on_the_results": {"notes": ["Another structure of this formula, one from the Materials Project in space group P6_3/mmc, lies 9 meV per atom below the crystal. That structure has a formation energy of −0.351 eV per atom and 29.2 Å³ per atom, and is listed with 8 atoms in its primitive cell. On its own mesh of k-points, that structure's gap is zero in r²SCAN.", "The relaxed crystal is itself among the listed phases, one built by analogy."]}, "run_times": {"relaxation_and_ground_state": ["The learned potential PET-MAD, first guess at the structure, which DFT may not use (4 atoms): 11 s on 4 vCPUs (AMD EPYC).", "r²SCAN single point, 9 runs: from 4 s (4 atoms, 7×7×7 k-mesh, light settings) to 17 s (8 atoms, 216 k-points, spin-polarised, light settings) on 4 vCPUs, summing to 84 s.", "r²SCAN single point (16 atoms, 108 k-points, spin-polarised, light settings): 8 s on 16 vCPUs (AMD EPYC).", "r²SCAN relaxation (4 atoms, 500 k-points, spin-polarised, 4 steps): 11 s on 4 vCPUs (AMD EPYC).", "r²SCAN relaxation, 4 runs (spin-polarised): from 5 s (4 atoms, 2,048 k-points, 4 steps) to 41 s (8 atoms, 192 k-points, 9 steps) on 16 vCPUs, summing to 1.9 min.", "r²SCAN single point with band energies (4 atoms, 2,048 k-points, bands at 85 k-points, spin-polarised): 23 s on 4 vCPUs (Intel Xeon).", "Together these used 42 vCPU-minutes."]}}